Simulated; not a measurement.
{"formula": "MgRh4Zn5", "space_group": "C2/m", "property": "Bader charges", "method": {"name": "r²SCAN, with Bader's analysis of the density", "program": "our DFT code", "known_error": "In our tests on over 100 crystals, our DFT code's and VASP's mean charges of an element differed by 0.01 e in the median, and by about 0.3 e at most, in perchlorates, where our DFT code's match a calculation with all the electrons."}, "notes": ["Sites are numbered by element in the order of the structure's list, and are given only where an element's atoms differ by 0.05 e or more.", "A Bader charge is not an oxidation state: in a salt it's usually smaller, and in an alloy it also counts how the atoms share the space.", "Our own script averages the atoms' charges, and gives any maximum of the density on a bond between two like atoms of a non-metal or metalloid to those atoms.", "Electrons between the atoms, as in an electride, count as an atom's unless the density has a maximum there."], "values": {"mean_charges_e": {"Mg": 1.59, "Rh": -0.75, "Zn": 0.28}, "charges_of_unlike_sites_e": {"Rh1": -0.68, "Rh2": -0.83, "Zn1": 0.04, "Zn2": 0.4, "Zn3": 0.29}, "mean_basin_volumes_Å3": {"Mg": 5.0, "Rh": 18.0, "Zn": 11.9}}, "structure": {"cell": {"a": 12.888, "b": 4.236, "c": 5.217, "beta": 106.73}, "sites": [["Mg", "2a", 0, 0, 0], ["Rh", "4i", 0.2024, 0, 0.3061], ["Rh", "4i", 0.4038, 0, 0.1356], ["Zn", "2c", 0, 0, 0.5], ["Zn", "4i", 0.2054, 0, 0.8109], ["Zn", "4i", 0.3953, 0, 0.6255]], "relaxed_in": "r²SCAN", "starting_structure": "a calculated one from the Alexandria database"}, "ground_state": {"method": "r²SCAN", "program": "our DFT code", "energy_above_hull_meV_per_atom": 18, "magnetic_order": "none"}, "run_times": {"this_property": ["Our DFT code, r²SCAN single point with Bader charges (10 atoms, 768 k-points): 22 s on 16 vCPUs (AMD EPYC)."]}}